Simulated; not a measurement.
{"series": "Core levels after adsorption of iPrOH on Ru(0001)", "what_changes": "how the surface is ended", "about": "These values are gathered from the members' own records, and the series may have further members that aren't given here. A pair of members is compared in the methods that have both. The methods disagree on it if two put it in opposite orders, each by more than any stated margin, and it's otherwise too close to tell if one is within that margin. Signs are counted likewise. A percentage is null where the mean size is within the margin. Agreement between methods doesn't show that they're right.", "quantities": [{"quantity": "O 1s binding energy from the Fermi level, in eV", "methods_and_checks": ["Plane-wave PAW DFT in VASP 6.6.1, as the difference of total energies with and without a core hole, corrected on a surface for the hole's periodic images. Each functional takes the same structure, which r²SCAN+rVV10 in our DFT code relaxed, mostly from a learned potential's proposal. Each element's binding energies are tied to one measured line, so the functionals' agreement on their size shows little, and it's their changes between members that test them. The runs have a frozen core, and on our test molecules r²SCAN's 2p shifts of Al, Si, P and S were on average 6 to 7% larger than all-electron PySCF's, by up to 0.6 eV, and some metals' were off by as large a share or more. A small shift whose initial- and final-state parts nearly cancel can be off by a larger one. A member with unlike atoms of an element gives the sort that its note names. Unless the quantity names an element, that atom can be of another element from one member to the next, as the one that binds comes first. Outside metals each face has its own zero, its vacuum level, so a change of binding energy between faces includes that of their potentials, and spectra wouldn't show it as it stands. Members can differ in their site and coverage, and their own records have the known errors."], "members": [{"member": "bare Ru(0001)", "note": "1s of O in iPrOH, bonded to H and C, and to Ru of the surface", "r²SCAN": 532.79, "RPBE": 532.77, "PBEsol": 532.77}, {"member": "Ru(0001), with a quarter layer of O in hcp hollows (2×2)", "note": "1s of O in iPrOH, bonded to H and C, and to Ru of the surface", "r²SCAN": 532.94, "RPBE": 532.95, "PBEsol": 532.96}], "agreement": {"margin": 0.1, "all methods": {"on_each_member's_sign": {"agree": 2, "disagree": 0}, "on_each_pair's_order": {"agree": 1, "disagree": 0}}, "RPBE against r²SCAN": {"on_each_member's_sign": {"agree": 2, "disagree": 0}, "on_each_pair's_order": {"agree": 1, "disagree": 0}, "mean_difference": -0.005, "mean_absolute_difference_as_percent_of_the_mean_size": 0.0, "mean_absolute_difference_in_changes_between_members_as_percent_of_their_mean_size": 20.0}, "PBEsol against r²SCAN": {"on_each_member's_sign": {"agree": 2, "disagree": 0}, "on_each_pair's_order": {"agree": 1, "disagree": 0}, "mean_difference": 0.0, "mean_absolute_difference_as_percent_of_the_mean_size": 0.0, "mean_absolute_difference_in_changes_between_members_as_percent_of_their_mean_size": 26.7}}}, {"quantity": "shift from free iPrOH's O bonded to H and C, in eV", "methods_and_checks": ["Plane-wave PAW DFT in VASP 6.6.1, as the difference of total energies with and without a core hole, corrected on a surface for the hole's periodic images. Each functional takes the same structure, which r²SCAN+rVV10 in our DFT code relaxed, mostly from a learned potential's proposal. Each element's binding energies are tied to one measured line, so the functionals' agreement on their size shows little, and it's their changes between members that test them. The runs have a frozen core, and on our test molecules r²SCAN's 2p shifts of Al, Si, P and S were on average 6 to 7% larger than all-electron PySCF's, by up to 0.6 eV, and some metals' were off by as large a share or more. A small shift whose initial- and final-state parts nearly cancel can be off by a larger one. A member with unlike atoms of an element gives the sort that its note names. Unless the quantity names an element, that atom can be of another element from one member to the next, as the one that binds comes first. Outside metals each face has its own zero, its vacuum level, so a change of binding energy between faces includes that of their potentials, and spectra wouldn't show it as it stands. Members can differ in their site and coverage, and their own records have the known errors."], "members": [{"member": "bare Ru(0001)", "note": "1s of O in iPrOH, bonded to H and C, and to Ru of the surface; counted from free iPrOH's O bonded to H and C", "r²SCAN": -0.65, "RPBE": -0.82, "PBEsol": -0.62}, {"member": "Ru(0001), with a quarter layer of O in hcp hollows (2×2)", "note": "1s of O in iPrOH, bonded to H and C, and to Ru of the surface; counted from free iPrOH's O bonded to H and C", "r²SCAN": -0.34, "RPBE": -0.48, "PBEsol": -0.3}], "agreement": {"margin": 0.1, "all methods": {"on_each_member's_sign": {"agree": 2, "disagree": 0}, "on_each_pair's_order": {"agree": 1, "disagree": 0}}, "RPBE against r²SCAN": {"on_each_member's_sign": {"agree": 2, "disagree": 0}, "on_each_pair's_order": {"agree": 1, "disagree": 0}, "mean_difference": -0.155, "mean_absolute_difference_as_percent_of_the_mean_size": 31.3, "mean_absolute_difference_in_changes_between_members_as_percent_of_their_mean_size": 9.7}, "PBEsol against r²SCAN": {"on_each_member's_sign": {"agree": 2, "disagree": 0}, "on_each_pair's_order": {"agree": 1, "disagree": 0}, "mean_difference": 0.035, "mean_absolute_difference_as_percent_of_the_mean_size": 7.1, "mean_absolute_difference_in_changes_between_members_as_percent_of_their_mean_size": 3.2}}}, {"quantity": "C 1s binding energy from the Fermi level, in eV", "methods_and_checks": ["Plane-wave PAW DFT in VASP 6.6.1, as the difference of total energies with and without a core hole, corrected on a surface for the hole's periodic images. Each functional takes the same structure, which r²SCAN+rVV10 in our DFT code relaxed, mostly from a learned potential's proposal. Each element's binding energies are tied to one measured line, so the functionals' agreement on their size shows little, and it's their changes between members that test them. The runs have a frozen core, and on our test molecules r²SCAN's 2p shifts of Al, Si, P and S were on average 6 to 7% larger than all-electron PySCF's, by up to 0.6 eV, and some metals' were off by as large a share or more. A small shift whose initial- and final-state parts nearly cancel can be off by a larger one. A member with unlike atoms of an element gives the sort that its note names. Unless the quantity names an element, that atom can be of another element from one member to the next, as the one that binds comes first. Outside metals each face has its own zero, its vacuum level, so a change of binding energy between faces includes that of their potentials, and spectra wouldn't show it as it stands. Members can differ in their site and coverage, and their own records have the known errors."], "members": [{"member": "bare Ru(0001)", "note": "1s of C in iPrOH, bonded to H, O and 2 C", "r²SCAN": 286.29, "RPBE": 286.23, "PBEsol": 286.19}, {"member": "Ru(0001), with a quarter layer of O in hcp hollows (2×2)", "note": "1s of C in iPrOH, bonded to H, O and 2 C", "r²SCAN": 286.44, "RPBE": 286.43, "PBEsol": 286.38}], "agreement": {"margin": 0.1, "all methods": {"on_each_member's_sign": {"agree": 2, "disagree": 0}, "on_each_pair's_order": {"agree": 1, "disagree": 0}}, "RPBE against r²SCAN": {"on_each_member's_sign": {"agree": 2, "disagree": 0}, "on_each_pair's_order": {"agree": 1, "disagree": 0}, "mean_difference": -0.035, "mean_absolute_difference_as_percent_of_the_mean_size": 0.0, "mean_absolute_difference_in_changes_between_members_as_percent_of_their_mean_size": 33.3}, "PBEsol against r²SCAN": {"on_each_member's_sign": {"agree": 2, "disagree": 0}, "on_each_pair's_order": {"agree": 1, "disagree": 0}, "mean_difference": -0.08, "mean_absolute_difference_as_percent_of_the_mean_size": 0.0, "mean_absolute_difference_in_changes_between_members_as_percent_of_their_mean_size": 26.7}}}, {"quantity": "shift from free iPrOH's C bonded to H, O and 2 C, in eV", "methods_and_checks": ["Plane-wave PAW DFT in VASP 6.6.1, as the difference of total energies with and without a core hole, corrected on a surface for the hole's periodic images. Each functional takes the same structure, which r²SCAN+rVV10 in our DFT code relaxed, mostly from a learned potential's proposal. Each element's binding energies are tied to one measured line, so the functionals' agreement on their size shows little, and it's their changes between members that test them. The runs have a frozen core, and on our test molecules r²SCAN's 2p shifts of Al, Si, P and S were on average 6 to 7% larger than all-electron PySCF's, by up to 0.6 eV, and some metals' were off by as large a share or more. A small shift whose initial- and final-state parts nearly cancel can be off by a larger one. A member with unlike atoms of an element gives the sort that its note names. Unless the quantity names an element, that atom can be of another element from one member to the next, as the one that binds comes first. Outside metals each face has its own zero, its vacuum level, so a change of binding energy between faces includes that of their potentials, and spectra wouldn't show it as it stands. Members can differ in their site and coverage, and their own records have the known errors."], "members": [{"member": "bare Ru(0001)", "note": "1s of C in iPrOH, bonded to H, O and 2 C; counted from free iPrOH's C bonded to H, O and 2 C", "r²SCAN": -0.92, "RPBE": -1.07, "PBEsol": -0.94}, {"member": "Ru(0001), with a quarter layer of O in hcp hollows (2×2)", "note": "1s of C in iPrOH, bonded to H, O and 2 C; counted from free iPrOH's C bonded to H, O and 2 C", "r²SCAN": -0.6, "RPBE": -0.72, "PBEsol": -0.62}], "agreement": {"margin": 0.1, "all methods": {"on_each_member's_sign": {"agree": 2, "disagree": 0}, "on_each_pair's_order": {"agree": 1, "disagree": 0}}, "RPBE against r²SCAN": {"on_each_member's_sign": {"agree": 2, "disagree": 0}, "on_each_pair's_order": {"agree": 1, "disagree": 0}, "mean_difference": -0.135, "mean_absolute_difference_as_percent_of_the_mean_size": 17.8, "mean_absolute_difference_in_changes_between_members_as_percent_of_their_mean_size": 9.4}, "PBEsol against r²SCAN": {"on_each_member's_sign": {"agree": 2, "disagree": 0}, "on_each_pair's_order": {"agree": 1, "disagree": 0}, "mean_difference": -0.02, "mean_absolute_difference_as_percent_of_the_mean_size": 2.6, "mean_absolute_difference_in_changes_between_members_as_percent_of_their_mean_size": 0.0}}}, {"quantity": "shift from free iPrOH's C bonded to 3 H and C, in eV", "methods_and_checks": ["Plane-wave PAW DFT in VASP 6.6.1, as the difference of total energies with and without a core hole, corrected on a surface for the hole's periodic images. Each functional takes the same structure, which r²SCAN+rVV10 in our DFT code relaxed, mostly from a learned potential's proposal. Each element's binding energies are tied to one measured line, so the functionals' agreement on their size shows little, and it's their changes between members that test them. The runs have a frozen core, and on our test molecules r²SCAN's 2p shifts of Al, Si, P and S were on average 6 to 7% larger than all-electron PySCF's, by up to 0.6 eV, and some metals' were off by as large a share or more. A small shift whose initial- and final-state parts nearly cancel can be off by a larger one. A member with unlike atoms of an element gives the sort that its note names. Unless the quantity names an element, that atom can be of another element from one member to the next, as the one that binds comes first. Outside metals each face has its own zero, its vacuum level, so a change of binding energy between faces includes that of their potentials, and spectra wouldn't show it as it stands. Members can differ in their site and coverage, and their own records have the known errors."], "members": [{"member": "bare Ru(0001)", "note": "1s of C in iPrOH, bonded to 3 H and C; counted from free iPrOH's C bonded to 3 H and C (the mean of 2 such atoms, at 290.64 eV in r²SCAN, which lie from 290.56 to 290.73)", "r²SCAN": -0.95, "RPBE": -1.09, "PBEsol": -0.98}, {"member": "Ru(0001), with a quarter layer of O in hcp hollows (2×2)", "note": "1s of C in iPrOH, bonded to 3 H and C; counted from free iPrOH's C bonded to 3 H and C (the mean of 2 such atoms, at 290.64 eV in r²SCAN, which lie from 290.56 to 290.73); its own record has a doubt. With a hole in every cell the work function is under 2 eV, so the species probably draws too many electrons.", "r²SCAN": -0.33, "RPBE": -0.34, "PBEsol": -0.31}], "agreement": {"margin": 0.1, "all methods": {"on_each_member's_sign": {"agree": 2, "disagree": 0}, "on_each_pair's_order": {"agree": 1, "disagree": 0}}, "RPBE against r²SCAN": {"on_each_member's_sign": {"agree": 2, "disagree": 0}, "on_each_pair's_order": {"agree": 1, "disagree": 0}, "mean_difference": -0.075, "mean_absolute_difference_as_percent_of_the_mean_size": 11.7, "mean_absolute_difference_in_changes_between_members_as_percent_of_their_mean_size": 21.0}, "PBEsol against r²SCAN": {"on_each_member's_sign": {"agree": 2, "disagree": 0}, "on_each_pair's_order": {"agree": 1, "disagree": 0}, "mean_difference": -0.005, "mean_absolute_difference_as_percent_of_the_mean_size": 3.9, "mean_absolute_difference_in_changes_between_members_as_percent_of_their_mean_size": 8.1}}}, {"quantity": "shift from the substrate's own line, of a surface atom that the species has changed, in eV", "methods_and_checks": ["Plane-wave PAW DFT in VASP 6.6.1, as the difference of total energies with and without a core hole, corrected on a surface for the hole's periodic images. Each functional takes the same structure, which r²SCAN+rVV10 in our DFT code relaxed, mostly from a learned potential's proposal. Each element's binding energies are tied to one measured line, so the functionals' agreement on their size shows little, and it's their changes between members that test them. The runs have a frozen core, and on our test molecules r²SCAN's 2p shifts of Al, Si, P and S were on average 6 to 7% larger than all-electron PySCF's, by up to 0.6 eV, and some metals' were off by as large a share or more. A small shift whose initial- and final-state parts nearly cancel can be off by a larger one. A member with unlike atoms of an element gives the sort that its note names. Unless the quantity names an element, that atom can be of another element from one member to the next, as the one that binds comes first. Outside metals each face has its own zero, its vacuum level, so a change of binding energy between faces includes that of their potentials, and spectra wouldn't show it as it stands. Members can differ in their site and coverage, and their own records have the known errors."], "members": [{"member": "bare Ru(0001)", "note": "3d5/2 of surface Ru bonded to 9 Ru, and to O of the species", "r²SCAN": -0.17, "RPBE": -0.17, "PBEsol": -0.14}, {"member": "Ru(0001), with a quarter layer of O in hcp hollows (2×2)", "note": "3d5/2 of surface Ru bonded to 9 Ru, and to O of the species", "r²SCAN": -0.28, "RPBE": -0.26, "PBEsol": -0.23}], "agreement": {"margin": 0.1, "all methods": {"on_each_member's_sign": {"agree": 2, "disagree": 0}, "on_each_pair's_order": {"agree": 0, "disagree": 0, "too_close_to_tell": 1}}, "RPBE against r²SCAN": {"on_each_member's_sign": {"agree": 2, "disagree": 0}, "on_each_pair's_order": {"agree": 0, "disagree": 0, "too_close_to_tell": 1}, "mean_difference": 0.01, "mean_absolute_difference_as_percent_of_the_mean_size": 4.4, "mean_absolute_difference_in_changes_between_members_as_percent_of_their_mean_size": 18.2}, "PBEsol against r²SCAN": {"on_each_member's_sign": {"agree": 2, "disagree": 0}, "on_each_pair's_order": {"agree": 0, "disagree": 0, "too_close_to_tell": 1}, "mean_difference": 0.04, "mean_absolute_difference_as_percent_of_the_mean_size": 17.8, "mean_absolute_difference_in_changes_between_members_as_percent_of_their_mean_size": 18.2}}}]}